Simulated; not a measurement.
{"material": "amorphous Al₅₈La₂₉Ta₁₃ oxide", "family": "amorphous high-κ oxides", "design": {"base": "Al", "second": "La", "second_percent": 29, "third": "Ta", "third_percent": 13, "fourth": null, "fourth_percent": 0, "nitrogen": 0}, "nominal_atomic_percent": {"Al": 22.05, "La": 11.03, "O": 61.98, "Ta": 4.94}, "method": "One cell of this glass, which learned potentials quenched from the melt and DFT then relaxed. One cell's values scatter about the glass's. Springs kept the hot anions from pairing. So fast a quench leaves more disorder than a real glass has, and the composition may really crystallise or unmix. VASP then calculated the cells in r²SCAN+rVV10 at one k-point, without spin. A cell counts as relaxed if no force is over 0.15 eV/Å. A learned potential proposes how the ions follow a strain or a field, and directions in which it slides are pinned. That can leave one cell's modulus a fifth too high. The moduli are Voigt's averages, an upper bound. Neighbours are counted within 1.32 times the cation's usual distance to its three nearest anions, and their means are over the cations. The mean bond length averages each kind of bond's median. The formation energy is from the elements' crystals and molecules, whose runs had their own cutoff and k-meshes, with no correction. The electrons' responses are plain r²SCAN's. The spectrum is of independent electrons on a finer mesh, with the empty bands raised by HSE06's shift. Tauc's line is fitted where α is 30,000 to 200,000 per cm, and no gap is given where it ends well below the cells' lowest transitions. The index is at 633 nm, from ε∞ in a finite field, with that spectrum's dispersion.", "check_against_measurements": {"summary": "Against measurements on dense films and bulk glasses of oxides and oxynitrides, this method's mean error, and its root-mean-square error in a change, were: density 1% low and 5% (45 cases); Young's modulus 18% low and 21% (29 cases); index 1% high and 3% (34 cases); dielectric constant κ 3% low and 37% (76 cases); Tauc gap 13% low and 23% (31 cases, and 1 with no value). Over amorphous materials of all sorts, they were 1% high and 2% for 50 bond lengths, and 1% high and 13% for 53 coordination numbers. No formation energy or thermal conductivity was compared.", "properties": {"density": {"bar": "met", "least_change_taken_as_resolved": "12%"}, "Young's modulus": {"bar": "missed, with an error in a change of 21% (23% among films), against a bar of 11% and 64% for predicting no change", "least_change_taken_as_resolved": "26%"}, "refractive index": {"bar": "missed, with an error in a change of 4.1% among films, against a bar of 3.5% and 19% for predicting no change", "least_change_taken_as_resolved": "7%"}, "dielectric constant κ": {"bar": "missed, with an error in a change of 37% (45% among films), against a bar of 15% and 90% for predicting no change", "least_change_taken_as_resolved": "57%"}, "Tauc gap": {"bar": "missed, with an error in a change of 23%, against a bar of 9% and 39% for predicting no change", "least_change_taken_as_resolved": "26%"}, "mean bond length": {"bar": "missed, with an error in a change of 2.7% among films, against a bar of 2% and 22% for predicting no change", "least_change_taken_as_resolved": "4%"}, "mean coordination number": {"bar": "missed, with an error in a change of 13% (15% among films), against a bar of 10% and 69% for predicting no change", "least_change_taken_as_resolved": "17%"}}}, "atoms_in_the_cell": {"Al": 22, "La": 11, "O": 62, "Ta": 5}, "density_g_per_cm3": 5.156, "youngs_modulus_gpa": 124.834, "mean_coordination": 5.474, "mean_bond_length_angstrom": 2.09, "formation_energy_ev_per_atom": -3.388, "static_dielectric_constant": 16.406, "refractive_index": 1.882, "tauc_gap_ev": 5.152, "bulk_modulus_gpa": 110.651, "shear_modulus_gpa": 47.575, "electronic_dielectric_constant": 3.452, "hse06_gap_between_levels_at_gamma_ev": 5.125, "failures": [], "structure_from_the_learned_potential": {"cubic_cell_side_angstrom": 10.904, "positions_angstrom": {"Al": [[7.622, 1.517, 9.983], [8.53, 4.705, 10.47], [2.923, 7.518, 5.851], [1.842, 1.366, 1.133], [2.652, 1.077, 9.104], [3.672, 0.847, 3.284], [2.163, 10.373, 5.084], [0.956, 3.268, 3.017], [4.715, 0.274, 0.071], [3.544, 5.28, 10.65], [4.128, 3.946, 8.362], [3.975, 1.901, 6.462], [0.721, 3.574, 10.631], [3.288, 6.961, 8.562], [7.241, 5.172, 7.763], [10.304, 4.777, 8.031], [0.424, 1.909, 5.157], [2.567, 4.539, 5.353], [0.776, 10.278, 2.897], [6.348, 0.9, 4.383], [1.364, 9.415, 7.809], [6.659, 0.285, 7.192]], "La": [[8.846, 2.035, 2.02], [10.235, 1.154, 8.472], [2.762, 8.764, 0.392], [9.771, 9.373, 0.593], [6.157, 8.189, 5.912], [5.756, 3.993, 4.822], [5.377, 3.158, 1.22], [10.7, 6.596, 4.549], [6.452, 8.025, 9.995], [7.553, 6.253, 2.387], [9.165, 10.044, 4.541]], "O": [[2.023, 9.028, 6.191], [4.144, 7.362, 7.087], [0.4, 2.681, 1.304], [10.499, 6.551, 8.166], [10.332, 2.607, 3.815], [9.03, 8.013, 5.94], [7.034, 3.959, 2.454], [0.164, 8.779, 3.665], [10.033, 2.044, 6.333], [7.635, 4.403, 6.232], [8.684, 8.6, 9.489], [5.099, 10.442, 3.657], [7.324, 0.253, 2.827], [5.238, 9.66, 0.681], [3.683, 2.113, 8.182], [10.493, 9.451, 7.743], [3.146, 0.858, 5.37], [9.927, 6.877, 2.124], [8.645, 4.669, 8.702], [5.842, 6.139, 4.093], [10.283, 4.661, 6.295], [3.759, 3.686, 6.342], [5.049, 2.029, 3.615], [4.349, 5.316, 1.405], [3.746, 1.031, 1.345], [3.573, 4.873, 3.953], [1.824, 4.919, 0.197], [2.511, 10.254, 3.368], [2.934, 5.259, 8.667], [1.525, 0.254, 8.04], [7.443, 5.993, 0.004], [1.219, 10.566, 1.117], [7.294, 8.513, 3.746], [3.785, 7.804, 4.404], [7.944, 3.076, 10.794], [7.633, 8.789, 1.136], [5.646, 1.466, 6.249], [0.632, 7.754, 0.205], [7.768, 1.175, 8.259], [7.175, 10.583, 5.585], [4.103, 6.994, 10.154], [2.141, 8.275, 8.832], [0.119, 3.457, 8.938], [9.027, 4.962, 3.991], [4.351, 3.794, 10.157], [7.717, 2.266, 4.567], [1.884, 6.119, 5.75], [9.081, 0.679, 10.599], [1.76, 1.969, 10.328], [6.064, 1.249, 10.646], [6.188, 9.627, 7.865], [2.123, 1.907, 2.861], [10.216, 4.888, 0.204], [1.478, 3.275, 4.928], [3.515, 10.689, 9.847], [7.444, 6.955, 7.771], [10.026, 0.007, 2.531], [2.342, 6.989, 2.054], [5.291, 7.72, 2.124], [0.567, 0.201, 4.884], [0.796, 5.016, 2.873], [5.654, 4.657, 7.936]], "Ta": [[4.071, 6.487, 2.979], [9.3, 7.899, 7.848], [9.025, 3.578, 5.236], [0.555, 6.166, 1.264], [6.289, 9.462, 2.422]]}}, "structure_relaxed_by_dft": {"cubic_cell_side_angstrom": 10.898, "positions_angstrom": {"Al": [[7.618, 1.524, 9.97], [8.537, 4.7, 10.461], [2.9, 7.508, 5.884], [1.855, 1.366, 1.136], [2.648, 1.087, 9.092], [3.682, 0.832, 3.274], [2.192, 10.345, 5.066], [0.974, 3.268, 3.025], [4.722, 0.279, 0.031], [3.538, 5.283, 10.659], [4.123, 3.953, 8.368], [3.987, 1.913, 6.446], [0.733, 3.568, 10.634], [3.248, 6.976, 8.589], [7.243, 5.151, 7.761], [10.326, 4.782, 8.04], [0.429, 1.894, 5.159], [2.57, 4.528, 5.375], [0.768, 10.271, 2.908], [6.349, 0.894, 4.354], [1.342, 9.425, 7.809], [6.666, 0.3, 7.166]], "La": [[8.853, 2.022, 2.018], [10.219, 1.158, 8.469], [2.789, 8.786, 0.454], [9.757, 9.33, 0.605], [6.114, 8.209, 5.868], [5.769, 3.982, 4.741], [5.384, 3.148, 1.192], [10.694, 6.583, 4.546], [6.448, 7.992, 9.962], [7.551, 6.263, 2.374], [9.193, 10.023, 4.583]], "O": [[2.007, 9.025, 6.196], [4.125, 7.376, 7.12], [0.405, 2.676, 1.312], [10.514, 6.555, 8.153], [10.342, 2.614, 3.818], [9.049, 7.994, 5.907], [7.003, 3.984, 2.456], [0.182, 8.76, 3.677], [9.999, 1.982, 6.303], [7.595, 4.318, 6.256], [8.677, 8.588, 9.473], [5.104, 10.426, 3.682], [7.272, 0.289, 2.746], [5.299, 9.674, 0.617], [3.676, 2.123, 8.164], [10.463, 9.467, 7.715], [3.173, 0.84, 5.364], [9.912, 6.874, 2.125], [8.663, 4.67, 8.696], [5.821, 6.157, 4.067], [10.276, 4.616, 6.305], [3.803, 3.706, 6.344], [5.049, 2.022, 3.583], [4.37, 5.33, 1.418], [3.754, 0.979, 1.338], [3.543, 4.871, 3.958], [1.828, 4.915, 0.229], [2.523, 10.236, 3.342], [2.92, 5.263, 8.684], [1.503, 0.273, 8.04], [7.444, 5.988, 10.892], [1.203, 10.565, 1.128], [7.293, 8.52, 3.721], [3.763, 7.8, 4.438], [7.946, 3.074, 10.797], [7.623, 8.721, 1.132], [5.658, 1.476, 6.219], [0.654, 7.757, 0.233], [7.765, 1.183, 8.245], [7.186, 10.591, 5.557], [4.071, 7.0, 10.182], [2.116, 8.299, 8.856], [0.136, 3.453, 8.944], [8.982, 4.971, 4.016], [4.305, 3.777, 10.171], [7.719, 2.248, 4.519], [1.873, 6.101, 5.78], [9.062, 0.666, 10.593], [1.782, 1.981, 10.335], [6.043, 1.285, 10.593], [6.203, 9.619, 7.815], [2.161, 1.928, 2.848], [10.218, 4.883, 0.209], [1.498, 3.247, 4.955], [3.502, 10.68, 9.828], [7.456, 6.938, 7.727], [9.994, 10.879, 2.541], [2.321, 6.976, 2.083], [5.178, 7.807, 2.135], [0.6, 0.2, 4.827], [0.79, 5.011, 2.897], [5.655, 4.699, 8.043]], "Ta": [[4.047, 6.488, 2.996], [9.286, 7.882, 7.829], [9.014, 3.557, 5.242], [0.559, 6.16, 1.274], [6.285, 9.471, 2.39]]}}, "run_times": ["melt and quench on the learned potential PET-MAD-S 1.6 (with VASP's single points, to correct its pressure), 6 runs (100 atoms): 4,196 to 5,140 s each on 4 vCPUs (AMD EPYC, Intel Xeon).", "r²SCAN+rVV10 relaxation in VASP, 6 runs (100 atoms): 207 to 967 s each on 16 vCPUs (AMD EPYC, Intel Xeon).", "r²SCAN response to a field in VASP, 4 runs (100 atoms): 960 to 2,182 s each on 16 vCPUs (AMD EPYC, Intel Xeon).", "r²SCAN+rVV10 force constants in VASP, 4 runs (100 atoms): 386 to 837 s each on 16 vCPUs (AMD EPYC, Intel Xeon).", "r²SCAN+rVV10 elastic constants in VASP, 6 runs (100 atoms): 891 to 1,776 s each on 16 vCPUs (AMD EPYC, Intel Xeon).", "HSE06 levels in VASP, 4 runs (100 atoms): 145 to 392 s each on 16 vCPUs (Intel Xeon).", "r²SCAN optical spectrum in VASP, 4 runs (100 atoms): 601 to 1,005 s each on 16 vCPUs (AMD EPYC)."]}